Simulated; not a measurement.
{"formula": "CaAgTi(PO4)3", "space_group": "R3c", "property": "relaxed structure and formation energy", "method": {"name": "r²SCAN", "program": "dft", "known_error": "On oxides and halides in our tests, it missed measured formation enthalpies by 0.07 eV per atom and volumes by 1% on average. Its competing phases and elements may have used any of our builds. Put on one zero, their energies agreed within 0.13 meV per atom in nine of ten, but about one magnetic run in fifty ended in another state."}, "notes": ["A learned potential took the relaxation's first steps, and DFT finished it. No distortion of lower symmetry was looked for, except any that an order of spins or orbitals brings, so the crystal may be unstable against one.", "The hull is built from a list of measured and predicted phases of these elements, in the same method. Most of those were relaxed by a learned potential and then loosely by DFT, which in a few left the potential's cell as it was.", "In our tests the cohesive energies of 22 transition metals missed by 0.4 eV per atom on average, and a compound carries its elements' errors in proportion.", "A label such as O1 counts that element's sites, in the structure's order.", "Our list of phases has no other structure of this formula, so none was compared.", "The relaxed crystal is itself among the listed phases, one from the Materials Project.", "r²SCAN can choose the wrong magnetic order, or give one to a crystal that really has none."], "caution": "Some of these results are doubtful; see the notes after them.", "structure": {"cell": {"a": 8.716, "c": 21.679}, "sites": [["Ag", "6a", 0, 0, 0.0012], ["Ca", "6a", 0, 0, 0.1462], ["Ti", "6a", 0, 0, 0.2978], ["P", "18b", 0.008, 0.2993, 0.4007], ["O", "18b", 0.0005, 0.1854, 0.0665], ["O", "18b", 0.0138, 0.1918, 0.3444], ["O", "18b", 0.1281, 0.444, 0.1284], ["O", "18b", 0.1841, 0.4786, 0.3996]], "relaxed_in": "r²SCAN", "before_relaxation": {"source": "a calculated one from the Materials Project", "space_group": "R3c", "cell": {"a": 8.852, "c": 21.864}, "sites": [["Ag", "6a", 0, 0, 0], ["Ca", "6a", 0, 0, 0.1457], ["Ti", "6a", 0, 0, 0.2983], ["P", "18b", 0.0084, 0.2993, 0.4005], ["O", "18b", 0.0086, 0.1899, 0.0666], ["O", "18b", 0.0154, 0.191, 0.3447], ["O", "18b", 0.1248, 0.4437, 0.1284], ["O", "18b", 0.1808, 0.4798, 0.3987]]}}, "values": {"formation_energy_eV_per_atom": -2.35, "energy_above_hull_meV_per_atom": 100, "cohesive_energy_eV_per_atom": 5.34, "band_gap_eV": 0.88, "gap_is_direct": false, "least_direct_gap_eV": 0.92, "density_g_per_cm3": 3.36, "volume_Å3_per_atom": 13.2, "magnetic_order": "antiferromagnetic", "kind_of_order_is_decided_in_this_method": false, "net_moment_μB_per_formula_unit": 0.0, "dimensions_of_bonding": 3, "is_polar": true, "nearest_neighbours_Å": {"P–O": 1.51, "Ti–O": 1.91, "Ag–O": 2.06, "Ca–O": 2.36}, "neighbours": {"Ag": "6 O (3 at 2.06 and 3 at 2.15 Å) [AgO₆ octahedron, angles 81 to 104°]", "Ca": "6 O (3 at 2.36 and 3 at 2.41 Å)", "Ti": "6 O (3 at 1.91 and 3 at 2.06 Å) [TiO₆ octahedron, angles 78 to 97°]", "P": "4 O (1 at 1.51, 1 at 1.53 and 2 at 1.55 Å)", "O1": "1 P at 1.53 Å, 1 Ag at 2.15 Å and 1 Ca at 2.36 Å", "O2": "1 P at 1.55 Å and 1 Ti at 1.91 Å (P–O–Ti 160°)", "O3": "1 P at 1.51 Å and 1 Ag at 2.06 Å (P–O–Ag 141°)", "O4": "1 P at 1.55 Å, 1 Ti at 2.06 Å (P–O–Ti 135°) and 1 Ca at 2.41 Å"}, "shortest_distances_of_other_pairs_Å": {"Ag–Ca": 3.14, "Ca–Ti": 3.29}, "lowest_mixture_of_other_formulas": [{"formula": "AgTi2(PO4)3", "space_group": "R-3c", "share_of_atoms": 0.4, "formation_energy_eV_per_atom": -2.579, "structure_is_by_analogy": true}, {"formula": "Ca2P2O7", "space_group": "P4_1", "share_of_atoms": 0.306, "formation_energy_eV_per_atom": -3.003}, {"formula": "Ag3P2O7", "space_group": "C2/c", "share_of_atoms": 0.133, "formation_energy_eV_per_atom": -1.503, "structure_is_from": "OQMD"}, {"formula": "TiP2O7", "space_group": "P2_1/c", "share_of_atoms": 0.111, "formation_energy_eV_per_atom": -2.691, "structure_is_by_analogy": true}, {"formula": "O2", "space_group": "C2/m", "share_of_atoms": 0.05, "formation_energy_eV_per_atom": -0.028, "structure_is_from": "the Materials Project"}], "energy_above_that_mixture_meV_per_atom": 100}, "notes_on_the_results": {"notes": ["Through its 6 O, Ag shares a face with 1 Ca, and corners with 6 P. Through its 6 O, Ca shares faces with 1 Ag and 1 Ti, and corners with 6 P. Through its 6 O, Ti shares a face with 1 Ca, and corners with 6 P. Through its 4 O, P shares corners with 2 Ag, 2 Ca and 2 Ti.", "The formation energy is relative to fcc Ag, fcc Ca, ω-Ti (lower in r²SCAN than its usual form), black P (measured enthalpies usually start from red P or else from white P, which lies higher) and O₂ molecules.", "The magnetic order is undecided, since the states that were compared may fill their orbitals differently.", "The band gap is indirect, from the zone-boundary point k = (0, 0, 1.5) to a point near k = (0.06, 0.33, 0.72). The least direct gap lies at the zone-boundary point k = (0.5, 0, 0.5). Here k is in the reciprocal axes of the conventional cell.", "Without a U, the gap in r²SCAN of a compound with moments on an open d shell can be several times too narrow."]}, "run_times": {"relaxation_and_ground_state": ["The learned potential PET-MAD, first guess at the structure, which DFT may not use (36 atoms): 15 s on 4 vCPUs (AMD EPYC).", "r²SCAN single point, 3 runs (36 atoms): from 28 s (50 k-points, light settings) to 32 s (3×3×3 k-mesh, spin-polarised) on 4 vCPUs (AMD EPYC), summing to 91 s.", "r²SCAN single point, 15 runs (spin-polarised): from 15 s (36 atoms, 50 k-points, light settings) to 90 s (36 atoms, 96 k-points) on 16 vCPUs (AMD EPYC), summing to 7.2 min.", "r²SCAN relaxation, 4 runs (36 atoms, spin-polarised): from 50 s (72 k-points, 2 steps) to 3.1 min (100 k-points, 13 steps) on 16 vCPUs (AMD EPYC), summing to 7.6 min.", "r²SCAN single point with band energies, 6 runs (36 atoms, 96 k-points, spin-polarised): from 85 s (bands at 15 k-points) to 3.4 min (bands at 135 k-points) on 16 vCPUs (AMD EPYC), summing to 15 min.", "Together these used 8.0 vCPU-hours."]}}